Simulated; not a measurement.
{"formula": "C8H12MnN10O2", "space_group": "Cc", "property": "surface energy and band edges", "of": {"face": "(0 2 1)", "terminations": ["H (out of ONH3), with H (out of CH) at 0.75 Å, half a plane of C at 0.95 Å, N2H (out of N5H) at 1.41 Å, H at 1.55 Å, CH (out of CNH2) at 1.97 Å, NH (out of CNH) at 2.58 Å, C (out of C2N) at 2.78 Å, CNH2 at 3.32 Å, N (out of NH) at 3.50 Å, ON (out of ON3H2) at 3.87 Å and H at 4.14 Å beneath it as cut", "N2H2 (out of ON3H2), with H (out of NH) at 0.29 Å, C at 0.75 Å, H at 0.93 Å, CN (out of C2N) at 1.03 Å, C (out of CNH) at 1.20 Å, H at 1.44 Å, NH at 1.67 Å, NH (out of CNH2) at 1.86 Å, C at 2.04 Å, H at 2.23 Å, 3 N (out of N5H) at 2.55 Å, O at 2.73 Å, half a plane of C at 2.95 Å, C (out of CH) at 3.18 Å, CH at 3.58 Å, N at 3.74 Å, ONH2 (out of ONH3) at 3.88 Å and MnN at 4.02 Å beneath it as cut"]}, "method": {"name": "r²SCAN+rVV10 on a slab", "program": "dft"}, "notes": ["The cut isn't flat, but goes round some atoms.", "The cut breaks 1.8 Mn–N (2.22 to 2.28 Å) bonds per nm², besides 1.8 H···N (1.73 to 1.74 Å) hydrogen bonds, for the two new faces together.", "The slab's two sides differ, so its energy and stress are their means, and any pair of numbers is in the order of the terminations.", "The slab is bare and stoichiometric. A learned potential (PET-OMat) chose its cut.", "The remaining notes are on the crystal's structure and ground state.", "Without a U, the gap in r²SCAN+rVV10 of a compound with moments on an open d shell can be several times too narrow.", "r²SCAN+rVV10 can choose the wrong magnetic order, or give one to a crystal that really has none."], "caution": "Some of these results are doubtful; see the notes after them.", "structure": {"cell": {"a": 9.279, "b": 18.164, "c": 8.326, "beta": 114.25}, "sites": [["Mn", "4a", 0.0005, 0.1328, -0.0015], ["C", "4a", 0.0081, 0.0165, 0.6979], ["C", "4a", 0.0159, 0.442, 0.8331], ["C", "4a", 0.1566, 0.445, 0.7819], ["C", "4a", 0.2856, 0.4909, 0.913], ["C", "4a", 0.2929, 0.2326, 0.2844], ["C", "4a", 0.3386, 0.1778, 0.7339], ["C", "4a", 0.3508, 0.2274, 0.5959], ["C", "4a", 0.4854, 0.1809, 0.907], ["O", "4a", 0.2927, 0.4416, 0.3954], ["O", "4a", 0.3971, 0.2919, 0.6287], ["N", "4a", 0.0619, 0.0521, 0.2105], ["N", "4a", 0.0894, 0.0549, 0.8453], ["N", "4a", 0.1823, 0.0551, 0.3712], ["N", "4a", 0.1993, 0.0074, 0.951], ["N", "4a", 0.2079, 0.2069, 0.1216], ["N", "4a", 0.2255, 0.2573, 0.0126], ["N", "4a", 0.304, 0.1967, 0.4339], ["N", "4a", 0.3169, 0.3093, 0.1052], ["N", "4a", 0.3625, 0.2959, 0.2783], ["N", "4a", 0.3881, 0.4532, 0.0541], ["H", "4a", 0.0112, 0.2624, 0.4527], ["H", "4a", 0.0882, 0.3426, 0.3934], ["H", "4a", 0.0489, 0.4152, 0.9609], ["H", "4a", 0.1212, 0.4707, 0.6529], ["H", "4a", 0.2001, 0.3895, 0.7762], ["H", "4a", 0.2368, 0.1974, 0.7566], ["H", "4a", 0.2639, 0.1424, 0.4184], ["H", "4a", 0.3127, 0.1215, 0.6842], ["H", "4a", 0.3659, 0.3974, 0.0622], ["H", "4a", 0.4186, 0.0884, 0.2344], ["H", "4a", 0.4644, 0.1495, 1.0069], ["H", "4a", 0.4721, 0.0028, 0.3394]], "relaxed_in": "r²SCAN+rVV10", "starting_structure": "a measured one from the Crystallography Open Database", "slab": {"atoms": 264, "thickness_A": 23.3, "surface_cell": {"a": 11.9, "b": 9.28, "gamma": 95.9}}}, "values": {"mean_surface_energy_J_per_m2": null, "ionisation_energy_eV": null, "electron_affinity_eV": null}, "ground_state": {"method": "r²SCAN+rVV10", "program": "dft", "energy_above_hull_meV_per_atom": 203, "magnetic_order": "antiferromagnetic"}, "notes_on_the_results": {"notes": ["As cut, the slab has an electric field inside, from a polar cut or from charge that passes between its sides, and it wasn't relaxed. Another termination of this face needn't have one. Such a field tilts a slab's levels, and makes its energy depend on its thickness. So its figures are unreliable, and none is given as a value.", "The remaining notes are on the crystal's structure and ground state.", "Its volume ends 7% smaller than in the measured structure from which it began."], "on_the_method": {"known_error": "None applies, since it gives no value."}}, "run_times": {"this_property": ["The learned potential PET-OMat, first guess at the structure, which DFT may not use (66 atoms): 54 s on 4 vCPUs (AMD EPYC).", "The learned potential PET-OMat, screening and relaxations of candidate slabs, 9 runs: from 6 s (at most 96 atoms) to 17 min (at most 200 atoms, 12 faces) on 16 vCPUs, summing to 43 min.", "r²SCAN+rVV10 single point, 15 runs (spin-polarised): from 24 s (66 atoms, 24 k-points) to 5.4 min (330 atoms, 6 k-points, cell with vacuum) on 16 vCPUs, summing to 29 min.", "r²SCAN+rVV10 relaxation in a fixed cell, 4 runs (4 k-points, spin-polarised, cell with vacuum): from 3.5 min (132 atoms, 20 steps) to 6.2 min (198 atoms, 20 steps) on 16 vCPUs, summing to 19 min.", "r²SCAN+rVV10 single point with band energies, 3 runs (spin-polarised): from 24 s (66 atoms, 20 k-points, bands at 1 k-point) to 7.9 min (198 atoms, 9 k-points, bands at 17 k-points, cell with vacuum) on 16 vCPUs, summing to 13 min.", "HSE06 single point with band energies (66 atoms, 20 k-points, bands at 2 k-points, spin-polarised): 1.8 min on 32 vCPUs (Intel Xeon).", "HSE06 single point, 2 runs (132 atoms, 4 k-points, spin-polarised, cell with vacuum): 3.2 min each on 16 vCPUs (AMD EPYC).", "Together these used 30 vCPU-hours.", "These runs were for 6 cuts of its faces together."]}}